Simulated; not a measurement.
{"formula": "RbPu(CO3)2", "space_group": "C2/c", "property": "relaxed structure and formation energy", "method": {"name": "r²SCAN", "program": "dft", "known_error": "On compounds of Pa to Cm in our tests, with or without rVV10, it missed over 50 measured formation enthalpies by 0.07 to 0.08 eV per atom and 147 volumes by 2.2% on average."}, "notes": ["A learned potential took the relaxation's first steps, and DFT finished it. No distortion of lower symmetry was looked for, except any that an order of spins or orbitals brings, so the crystal may be unstable against one.", "The values with spin–orbit coupling rest on a further run, with no atom moved and the spins started along c. All the others leave it out. With Pa to Cm we haven't tested the coupling's effect on the formation energy against measurement, and it can differ much between functionals and between programs.", "The hull is built from a list of measured and predicted phases of these elements, in the same method. Most of those were relaxed by a learned potential and then loosely by DFT, which in a few left the potential's cell as it was.", "In our tests the cohesive energies of Th to Cm missed by up to 1 eV per atom.", "The density takes Pu's mass number as 244.", "A label such as O1 counts that element's sites, in the structure's order.", "Our list of phases has no other structure of this formula, so none was compared.", "A partly filled 5f shell has several states in r²SCAN, and a calculation can end in one that is up to 0.1 eV per atom above the lowest, with another gap and another ranking of the magnetic orders.", "The moments on plutonium are the spins alone, without the orbital moment, which opposes the spin and is usually as large or larger. The real moments on plutonium, and their order, may be quite different, or they may vanish. With five 5f electrons plutonium's real moment is about 1 μB at most, and with six it is zero, so a larger spin here doesn't mean a larger real moment.", "Plutonium has no stable isotope, so this crystal is radioactive.", "Its gap is called direct or indirect in the zone of the magnetic cell, which is twice as large as the crystal's primitive cell and folds its bands. r²SCAN puts the filled 5f levels of plutonium too high and the empty ones too low, so the real gap may be much wider than r²SCAN's, as it was by 1.5 to 2 eV in our tests of three dioxides.", "With spin–orbit coupling a gap in r²SCAN is usually too narrow, so it needn't be nearer the real one than the gap without.", "r²SCAN can choose the wrong magnetic order, or give one to a crystal that really has none."], "caution": "Some of these results are doubtful; see the notes after them.", "values": {"formation_energy_eV_per_atom": -2.206, "energy_above_hull_meV_per_atom": 0, "cohesive_energy_eV_per_atom": 5.83, "band_gap_eV": 0.91, "gap_is_direct": true, "least_direct_gap_eV": 0.91, "density_g_per_cm3": 5.15, "volume_Å3_per_atom": 14.5, "magnetic_order": "antiferromagnetic", "kind_of_order_is_decided_in_this_method": true, "net_moment_μB_per_formula_unit": 0.0, "formation_energy_with_spin_orbit_eV_per_atom": -2.194, "band_gap_with_spin_orbit_eV": 0.79, "dimensions_of_bonding": 3, "is_polar": false, "nearest_neighbours_Å": {"C–O": 1.27, "Pu–O": 2.38, "Rb–O": 2.93}, "neighbours": {"Rb": "10 O at 2.93 to 3.32 Å [2 more O at 3.65 Å]", "Pu": "8 O at 2.38 to 2.64 Å", "C": "3 O (1 at 1.27, 1 at 1.28 and 1 at 1.30 Å)", "O1": "1 C at 1.30 Å, 2 Pu at 2.40 and 2.64 Å and 1 Rb at 2.97 Å", "O2": "1 C at 1.27 Å, 1 Pu at 2.38 Å and 2 Rb at 3.26 and 3.32 Å", "O3": "1 C at 1.28 Å, 1 Pu at 2.46 Å and 2 Rb at 2.93 and 2.94 Å"}, "shortest_distances_of_other_pairs_Å": {"Rb–C": 3.26}, "lowest_mixture_of_other_formulas": [{"formula": "Rb2C2O5", "space_group": "P2_1", "share_of_atoms": 0.45, "formation_energy_eV_per_atom": -1.755, "structure_is_from": "our own calculations"}, {"formula": "PuO2", "space_group": "Fm-3m", "share_of_atoms": 0.3, "formation_energy_eV_per_atom": -3.581, "structure_is_from": "the Materials Project"}, {"formula": "CO2", "space_group": "Pa-3", "share_of_atoms": 0.225, "formation_energy_eV_per_atom": -1.365, "structure_is_from": "the Materials Project"}, {"formula": "C", "share_of_atoms": 0.025}], "energy_above_that_mixture_meV_per_atom": -36}, "structure": {"cell": {"a": 8.893, "b": 9.773, "c": 7.149, "beta": 111.04}, "sites": [["Rb", "4e", 0, 0.118, 0.25], ["Pu", "4e", 0, 0.6068, 0.25], ["C", "8f", 0.2262, 0.382, 0.2546], ["O", "8f", 0.0865, 0.3821, 0.1092], ["O", "8f", 0.1749, 0.2159, 0.7244], ["O", "8f", 0.2424, 0.0172, 0.6226]], "relaxed_in": "r²SCAN", "before_relaxation": {"source": "a calculated one from the Alexandria database", "space_group": "C2/c", "cell": {"a": 8.874, "b": 9.89, "c": 7.303, "beta": 110.92}, "sites": [["Rb", "4e", 0, 0.1182, 0.25], ["Pu", "4e", 0, 0.6015, 0.25], ["C", "8f", 0.2268, 0.3779, 0.2487], ["O", "8f", 0.0857, 0.3835, 0.1044], ["O", "8f", 0.1776, 0.2225, 0.7342], ["O", "8f", 0.2391, 0.0237, 0.6262]]}}, "notes_on_the_results": {"notes": ["Through its 8 O, Pu shares edges with 2 Pu and 2 C, and corners with 4 C. Through its 3 O, C shares an edge with 1 Pu, and corners with 2 Pu. That count leaves out Rb.", "The formation energy is relative to bcc Rb, distorted δ-Pu (not its usual form, antiferromagnetic in r²SCAN, unlike the real metal), graphite and O₂ molecules.", "The relaxed crystal is itself among the listed phases, one from Alexandria.", "Its band edges weren't searched for again with spin–orbit coupling, so its gap with that may be too wide."]}, "run_times": {"relaxation_and_ground_state": ["The learned potential PET-OMat, first guess at the structure, which DFT may not use (20 atoms): 8 s on 4 vCPUs (AMD EPYC).", "r²SCAN single point (20 atoms, 36 k-points, spin-polarised): 29 s on 4 vCPUs (AMD EPYC).", "r²SCAN single point, 16 runs (spin-polarised): from 12 s (20 atoms, 96 k-points, light settings) to 93 s (40 atoms, 48 k-points, light settings) on 16 vCPUs, summing to 9.4 min.", "r²SCAN relaxation (20 atoms, 84 k-points, spin-polarised, 12 steps): 2.2 min on 16 vCPUs (Intel Xeon).", "r²SCAN single point with band energies, 3 runs (40 atoms, spin-polarised): from 54 s (24 k-points, bands at 14 k-points) to 3.0 min (72 k-points, bands at 68 k-points) on 16 vCPUs (Intel Xeon), summing to 5.2 min.", "r²SCAN+SOC single point with band energies (40 atoms, 24 k-points, bands at 14 k-points): 4.5 min on 16 vCPUs (AMD EPYC).", "Together these used 5.7 vCPU-hours."]}}